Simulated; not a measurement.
{"formula": "CsZnVP6O18", "space_group": "P1", "property": "Bader charges", "method": {"name": "r²SCAN+U (U = 1 eV on V), with Bader's analysis of the density", "program": "our DFT code", "known_error": "In our tests on over 100 crystals, our DFT code's and VASP's mean charges of an element differed by 0.01 e in the median, and by about 0.3 e at most, in perchlorates, where our DFT code's match a calculation with all the electrons."}, "notes": ["Sites are numbered by element in the order of the structure's list, and are given only where an element's atoms differ by 0.05 e or more.", "A Bader charge is not an oxidation state: in a salt it's usually smaller, and in an alloy it also counts how the atoms share the space.", "Our own script averages the atoms' charges, and gives any maximum of the density on a bond between two like atoms of a non-metal or metalloid to those atoms.", "The remaining notes are on the crystal's structure and ground state.", "In our tests on oxides, the gap in r²SCAN with a U missed measured ones by 0.5 eV on average, and was about as often too wide as too narrow.", "r²SCAN+U can choose the wrong magnetic order, or give one to a crystal that really has none."], "caution": "The crystal's structure or ground state is in some doubt; see the notes after the results.", "values": {"mean_charges_e": {"Cs": 0.94, "Zn": 1.5, "V": 2.1, "P": 3.88, "O": -1.55}, "charges_of_unlike_sites_e": {"O1": -1.6, "O2": -1.6, "O3": -1.53, "O4": -1.51, "O5": -1.6, "O6": -1.51, "O7": -1.52, "O8": -1.52, "O9": -1.51, "O10": -1.52, "O11": -1.51, "O12": -1.5, "O13": -1.53, "O14": -1.61, "O15": -1.51, "O16": -1.52, "O17": -1.6, "O18": -1.59}, "mean_basin_volumes_Å3": {"Cs": 38.6, "Zn": 8.3, "V": 8.0, "P": 2.9, "O": 16.6}}, "structure": {"cell": {"a": 6.338, "b": 8.385, "c": 8.45, "alpha": 104.52, "beta": 106.38, "gamma": 101.29}, "sites": [["Cs", "1a", -0.034, 0.0062, 0.0013], ["Zn", "1a", 0.436, 0.8234, 0.2534], ["V", "1a", 0.475, 0.281, 0.8276], ["P", "1a", 0.3359, 0.6424, 0.8442], ["P", "1a", 0.3663, 0.8751, 0.6307], ["P", "1a", 0.5403, 0.2319, 0.4459], ["P", "1a", 0.5681, 0.4656, 0.2325], ["P", "1a", 0.9589, 0.3295, 0.7469], ["P", "1a", 0.9471, 0.776, 0.3238], ["O", "1a", 0.0739, 0.5221, 0.764], ["O", "1a", 0.1034, 0.8512, 0.5278], ["O", "1a", 0.0927, 0.7675, 0.2139], ["O", "1a", 0.1366, 0.2365, 0.7808], ["O", "1a", 0.3556, 0.7039, 0.6837], ["O", "1a", 0.4414, 0.0281, 0.7927], ["O", "1a", 0.399, 0.5633, 0.2012], ["O", "1a", 0.3584, 0.7928, -0.0098], ["O", "1a", 0.4178, 0.2477, 0.5748], ["O", "1a", 0.4464, 0.08, 0.2868], ["O", "1a", 0.4961, 0.5338, 0.8703], ["O", "1a", 0.5514, 0.3158, 0.0824], ["O", "1a", 0.5106, 0.8741, 0.5202], ["O", "1a", 0.5551, 0.4019, 0.3936], ["O", "1a", 0.8114, 0.3264, 0.8567], ["O", "1a", 0.7775, 0.8743, 0.2925], ["O", "1a", 0.8267, 0.5844, 0.313], ["O", "1a", 0.8055, 0.2517, 0.5456]], "relaxed_in": "r²SCAN+U (U = 1 eV on V)", "starting_structure": "a calculated one from the Materials Project"}, "ground_state": {"method": "r²SCAN+U", "program": "our DFT code", "energy_above_hull_meV_per_atom": 0, "magnetic_order": "ferromagnetic", "kind_of_order_is_decided_in_this_method": false}, "notes_on_the_results": {"notes": ["The basins leave out 7% of the cell, where the density is under 0.001 electrons per bohr³.", "The remaining notes are on the crystal's structure and ground state.", "The magnetic order is undecided, since the lowest states are too close to rank with confidence."]}, "run_times": {"this_property": ["Our DFT code, r²SCAN+U single point with Bader charges (27 atoms, 96 k-points, spin-polarised): 71 s on 16 vCPUs (AMD EPYC)."]}}